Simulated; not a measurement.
{"formula": "Mg30ZnCrO32", "space_group": "P4/mmm", "property": "relaxed structure and formation energy", "method": {"name": "r²SCAN+U (U = 1 eV on Cr)", "program": "dft", "known_error": "On oxides and halides with a U in our tests, it missed measured formation enthalpies by 0.03 eV per atom and volumes by 1% on average. Its competing phases and elements may have used any of our builds. Put on one zero, their energies agreed within 0.13 meV per atom in nine of ten, but about one magnetic run in fifty ended in another state."}, "notes": ["A learned potential took the relaxation's first steps, and DFT finished it. No distortion of lower symmetry was looked for, except any that an order of spins or orbitals brings, so the crystal may be unstable against one.", "The hull is built from a list of measured and predicted phases of these elements, in the same method. Most of those were relaxed by a learned potential and then loosely by DFT, which in a few left the potential's cell as it was.", "The energies of the metals with a U, and of O₂, F₂ and Cl₂, each have a shift that is fitted to measured formation enthalpies.", "A label such as Mg1 counts that element's sites, in the structure's order.", "The formation energy is relative to hcp Mg, hcp Zn, Cr's fitted energy and O₂'s fitted energy.", "In our tests on oxides, the gap in r²SCAN with a U missed measured ones by 0.5 eV on average, and was about as often too wide as too narrow.", "r²SCAN+U can choose the wrong magnetic order, or give one to a crystal that really has none."], "caution": "Some of these results are doubtful; see the notes after them.", "values": {"formation_energy_eV_per_atom": -2.952, "energy_above_hull_meV_per_atom": 28, "band_gap_eV": 1.44, "density_g_per_cm3": 3.77, "volume_Å3_per_atom": 9.35, "magnetic_order": "ferromagnetic", "kind_of_order_is_decided_in_this_method": false, "net_moment_μB_per_formula_unit": 4.0, "dimensions_of_bonding": 3, "is_polar": false, "nearest_neighbours_Å": {"Mg–O": 2.03, "Cr–O": 2.07, "Zn–O": 2.12}, "neighbours": {"Mg1, Mg2, Mg4, Mg5, Mg6, Mg7 and Mg8": "6 O at 2.07 to 2.13 Å [MgO₆ octahedron, angles 87 to 94°]", "Mg3": "6 O (2 at 2.03, 2 at 2.10 and 2 at 2.11 Å) [MgO₆ octahedron]", "Zn": "6 O (4 at 2.12 and 2 at 2.13 Å) [ZnO₆ octahedron]", "Cr": "6 O (2 at 2.07 and 4 at 2.19 Å) [CrO₆ octahedron]", "O1 and O5": "5 Mg at 2.07 to 2.11 Å and 1 Zn at 2.12 to 2.13 Å", "O2": "1 Cr at 2.07 Å and 5 Mg (1 at 2.12 and 4 at 2.13 Å)", "O3, O4, O6 and O8": "6 Mg at 2.08 to 2.12 Å", "O7": "5 Mg (1 at 2.03, 2 at 2.09 and 2 at 2.12 Å) and 1 Cr at 2.19 Å"}, "shortest_distances_of_other_pairs_Å": {"Mg–Mg": 2.96, "Mg–Zn": 2.97, "Mg–Cr": 2.98}, "lowest_mixture_of_other_formulas": [{"formula": "MgO", "space_group": "Fm-3m", "share_of_atoms": 0.938, "formation_energy_eV_per_atom": -3.047, "structure_is_from": "the Materials Project"}, {"formula": "ZnCr2O4", "space_group": "Fd-3m", "share_of_atoms": 0.055, "formation_energy_eV_per_atom": -2.261, "structure_is_from": "the Materials Project"}, {"formula": "Zn", "share_of_atoms": 0.008}], "energy_above_that_mixture_meV_per_atom": 28}, "structure": {"cell": {"a": 8.446, "c": 8.393}, "sites": [["Mg", "1a", 0, 0, 0], ["Mg", "1c", 0.5, 0.5, 0], ["Mg", "2e", 0, 0.5, 0.5], ["Mg", "2f", 0, 0.5, 0], ["Mg", "4j", 0.25, 0.25, 0], ["Mg", "4k", 0.2492, 0.2492, 0.5], ["Mg", "8s", 0.2497, 0, 0.2501], ["Mg", "8t", 0.2482, 0.5, 0.2507], ["Zn", "1b", 0, 0, 0.5], ["Cr", "1d", 0.5, 0.5, 0.5], ["O", "2g", 0, 0, 0.2465], ["O", "2h", 0.5, 0.5, 0.2531], ["O", "4i", 0, 0.5, 0.248], ["O", "4l", 0.2502, 0, 0], ["O", "4m", 0.2515, 0, 0.5], ["O", "4n", 0.2513, 0.5, 0], ["O", "4o", 0.2406, 0.5, 0.5], ["O", "8r", 0.2501, 0.2501, 0.2502]], "relaxed_in": "r²SCAN+U (U = 1 eV on Cr)", "before_relaxation": {"source": "a calculated one from the Materials Project", "space_group": "P4/mmm", "cell": {"a": 8.553, "c": 8.492}, "sites": [["Mg", "1a", 0, 0, 0], ["Mg", "1c", 0.5, 0.5, 0], ["Mg", "2e", 0, 0.5, 0.5], ["Mg", "2f", 0, 0.5, 0], ["Mg", "4j", 0.2499, 0.2499, 0], ["Mg", "4k", 0.2493, 0.2493, 0.5], ["Mg", "8s", 0.2498, 0, 0.2502], ["Mg", "8t", 0.2479, 0.5, 0.2504], ["Zn", "1b", 0, 0, 0.5], ["Cr", "1d", 0.5, 0.5, 0.5], ["O", "2g", 0, 0, 0.2461], ["O", "2h", 0.5, 0.5, 0.2522], ["O", "4i", 0, 0.5, 0.248], ["O", "4l", 0.2502, 0, 0], ["O", "4m", 0.2521, 0, 0.5], ["O", "4n", 0.2511, 0.5, 0], ["O", "4o", 0.2406, 0.5, 0.5], ["O", "8r", 0.2502, 0.2502, 0.2502]]}}, "notes_on_the_results": {"notes": ["Through its 6 O, each Mg shares edges with 10 to 12 Mg, 0 to 1 Zn and 0 to 1 Cr, and corners with 2 to 6 Mg (Mg–O–Mg 176 to 180°), 0 to 2 Zn and 0 to 2 Cr. Through its 6 O, Zn shares edges with 12 Mg, and corners with 6 Mg. Through its 6 O, Cr shares edges with 12 Mg, and corners with 6 Mg.", "The magnetic order is undecided, since the lowest states are too close to rank with confidence. The spins lie 8.4 Å or more apart and hardly couple, so they would be paramagnetic at all but the lowest temperatures.", "The gap depends on the order: in r²SCAN+U and on the same k-points, another state, with opposed spins and no net moment, has a gap that is 0.07 eV wider.", "Occupations of the d shells' natural orbitals, out of 1 for each spin, with U = 1 eV on Cr: Cr, majority 1.00 × 3, 0.99, 0.22 and minority 0.16, 0.12, 0.06 × 2, 0.05.", "The electrons with a U may settle in several states, and this is the lowest that a search found in this cell.", "Whether the band gap is direct is left open, since the calculated cell is nearly 32 copies of a smaller one, whose bands it folds together."]}, "run_times": {"relaxation_and_ground_state": ["The learned potential PET-OMat, first guess at the structure, which DFT may not use (64 atoms): 8 s on 4 vCPUs (AMD EPYC).", "r²SCAN+U single point, 13 runs (spin-polarised): from 14 s (64 atoms, 16 k-points, light settings) to 2.1 min (128 atoms, 48 k-points) on 16 vCPUs, summing to 9.6 min.", "r²SCAN+U search for the lowest filling of the orbitals, 2 runs (64 atoms, 4 k-points, spin-polarised, light settings): 21 s each on 4 vCPUs (AMD EPYC).", "r²SCAN+U relaxation (64 atoms, 3×3×3 k-mesh, spin-polarised, 6 steps): 36 s on 16 vCPUs (Intel Xeon).", "r²SCAN+U single point with band energies, 2 runs (64 atoms, 96 k-points, spin-polarised): 78 s (bands at 52 k-points) and 80 s (bands at 22 k-points) on 16 vCPUs (Intel Xeon).", "Together these used 3.5 vCPU-hours."]}}